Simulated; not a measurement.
{"formula": "La2Co3PdAs4", "space_group": "P-4m2", "property": "Bader charges", "method": {"name": "r²SCAN, with Bader's analysis of the density", "program": "our DFT code", "known_error": "In our tests on over 100 crystals, our DFT code's and VASP's mean charges of an element differed by 0.01 e in the median, and by about 0.3 e at most, in perchlorates, where our DFT code's match a calculation with all the electrons."}, "notes": ["Sites are numbered by element in the order of the structure's list, and are given only where an element's atoms differ by 0.05 e or more.", "A Bader charge is not an oxidation state: in a salt it's usually smaller, and in an alloy it also counts how the atoms share the space.", "Our own script averages the atoms' charges, and gives any maximum of the density on a bond between two like atoms of a non-metal or metalloid to those atoms.", "Electrons between the atoms, as in an electride, count as an atom's unless the density has a maximum there.", "The remaining notes are on the crystal's structure and ground state.", "r²SCAN puts the magnetic metals Cr, Fe and Co too low in energy beside many of their compounds, so one that has been made can seem unstable, most of all where that element is among its competing phases.", "r²SCAN can give a metal moments that are too large, or that the real one lacks, and can choose the wrong order."], "caution": "The crystal's structure or ground state is in some doubt; see the notes after the results.", "structure": {"cell": {"a": 4.262, "c": 9.615}, "sites": [["La", "2g", 0, 0.5, 0.2578], ["Co", "1a", 0, 0, 0], ["Co", "2g", 0, 0.5, 0.6055], ["Pd", "1b", 0.5, 0.5, 0], ["As", "1c", 0.5, 0.5, 0.5], ["As", "1d", 0, 0, 0.5], ["As", "2g", 0, 0.5, 0.8531]], "relaxed_in": "r²SCAN", "starting_structure": "a calculated one from the Alexandria database"}, "values": {"mean_charges_e": {"La": 1.56, "Co": -0.01, "Pd": -0.46, "As": -0.66}, "charges_of_unlike_sites_e": {"Co1": 0.19, "Co2": -0.11, "As1": -0.55, "As2": -0.55, "As3": -0.77}, "mean_basin_volumes_Å3": {"La": 20.2, "Co": 13.1, "Pd": 18.4, "As": 19.2}}, "ground_state": {"method": "r²SCAN", "program": "our DFT code", "energy_above_hull_meV_per_atom": 40, "magnetic_order": "antiferromagnetic", "kind_of_order_is_decided_in_this_method": false}, "notes_on_the_results": {"notes": ["The remaining notes are on the crystal's structure and ground state.", "The magnetic order is undecided, since the lowest states are too close to rank with confidence."]}, "run_times": {"this_property": ["Our DFT code, r²SCAN single point with Bader charges (20 atoms, 256 k-points, spin-polarised): 2.2 min on 16 vCPUs (AMD EPYC)."]}}